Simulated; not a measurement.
{"title": "F• breaking the Si–Si back bond of (*Ge)(*GeF)(*Si)SiF, on Si₀.₅Ge₀.₅(100)-(2×1), with one F on each dimer atom, at site 2", "sort": "a radical's attack on a back bond", "process": "chemical etching, by neutral molecules or atoms in a vacuum, with no ions, light or solvent", "equation": "(*Ge)(*GeF)(*Si)SiF + F(g) → (*Ge)(*GeF)SiF₂ + *Si•", "notation": "A star marks an atom that is bound to the rest of the solid, a dot a dangling bond, and (g) one molecule or atom in the gas.", "surface": "Si₀.₅Ge₀.₅(100)-(2×1), with one F on each dimer atom. It was made from the H-ended face, with F in place of each H.", "molecules": ["F, fluorine atom"], "series": [{"series": "A radical breaks one of a surface atom's bonds (the surface: Si₀.₅Ge₀.₅(100)-(2×1), with one F on each dimer atom; the site: 2; the bond: to *Si (a back bond); the atom's end groups: F; the atom's bonds to the solid: 3; the atom that the radical attacks: the reacting one)", "what_changes": "the etchant", "here": "F"}, {"series": "A radical breaks one of a surface atom's bonds (the etchant: F; the surface: Si₀.₅Ge₀.₅(100)-(2×1), with one F on each dimer atom; the site: 2; the atom's end groups: F; the atom's bonds to the solid: 3; the atom that the radical attacks: the reacting one; the kind of bond: one to the solid)", "what_changes": "the bond", "here": "to *Si (a back bond)"}, {"series": "A radical breaks one of a surface atom's bonds (the etchant: F; the atom's end groups: F; the atom's bonds to the solid: 3; the atom that the radical attacks: the reacting one; the kind of bond: one to the solid)", "what_changes": "the surface and its site, and where an atom has unlike bonds the one that breaks", "here": "Si₀.₅Ge₀.₅(100)-(2×1), with one F on each dimer atom; site 2; (*Ge)(*GeF)(*Si)SiF; bond to *Si (a back bond)"}, {"series": "A radical breaks one of a surface atom's bonds (the etchant: F; the surface: Si₀.₅Ge₀.₅(100)-(2×1), with one F on each dimer atom; the site: 2; the atom's end groups at first: F; the atom that the radical attacks: the reacting one; the kind of bond: one to the solid; the earlier steps' gas: F₂)", "what_changes": "the number of earlier steps on that atom, and where an atom has unlike bonds the one that breaks", "here": "0, (*Ge)(*GeF)(*Si)SiF, bond to *Si (a back bond)"}, {"series": "A radical breaks one of a surface atom's bonds (the etchant: X; the surface: Si₀.₅Ge₀.₅(100)-(2×1), with one X on each dimer atom; the site: atom 49, (*Ge)(*GeX)(*Si)SiX; the bond: to *Si (a back bond); the atom's end groups: X; the atom's bonds to the solid: 3; the atom that the radical attacks: the reacting one)", "what_changes": "the halogen X", "here": "F"}], "method": {"slab": "The slab was cut from the bulk crystal, with 7 atomic layers and an H-capped back. The lowest 2 layers and their H are held. For this record DFT relaxed all but the 32 held atoms of the slab's 80 (Ge₂₈Si₂₈H₁₆F₈), in a periodic cell of 11.07 by 11.07 Å at 90° (1.22 nm²) that is 25 Å high.", "dft": "Plane-wave PAW DFT, with a cutoff of 570 eV (around which the plane waves fade out), a 2×2 mesh of k-points shifted from Γ by 0.5 and 0.5 of a step, Gaussian smearing of 0.01 eV and a dipole correction. Each gas is one molecule in a box, at the same cutoff. Structures were converged on r²SCAN+rVV10's own forces, to 0.03 eV/Å unless a doubt says otherwise, by our optimiser, in which a learned potential only chooses the next point. Each energy is then a single point with a search for lower electronic states, magnetic ones included. The values in HSE06-D3(BJ), rev-vdW-DF2 and RPBE are such single points on r²SCAN+rVV10's structures, and not those methods' own minima or saddles. RPBE has no dispersion term, so can put a state that dispersion binds, as it does a large adsorbed molecule, far too high.", "search": "Paths were searched with the potential PET-MAD (PET-MAD-S 1.6, learned from r²SCAN without spin), with D3(BJ) added. From 1 choice of reacting atoms it relaxed 124 poses with the bonds half made, tried to climb from 9 of them to saddles, and drove the bonds from 26 other starts, and found 30 paths, repeats included. 3 of the lowest paths were then tried in DFT. The record gives one that runs downhill from the gas if there is one, and otherwise the lowest, preferring those without side reactions. Each saddle has a negative curvature in DFT, and was followed down on both sides. A lower path, or another reaction altogether, may exist. Any barrier between the gas and the path's start wasn't searched for in DFT. Beside those counts, a second search from 22 new starts, with another learned potential, offered DFT no further path. Paths that begin after some other reaction were refused. That was so for 1 of the first search's tries, so another reaction may come first. The lowest product was also sought by a second search, from new starts. Products with no other broken bond were also sought from every side of the bond. In a further try DFT led the etchant to the bond along 5 open lines, which PET-MAD had helped to choose. On a line, one of the etchant's atoms was held near points 0.2 Å apart while the rest relaxed roughly, and was then let go. Saddles were sought freely from the humps of any line that ended as asked. Of 5 starts, 1 gave the step's new bonds with no other change, and 4 took the etchant to another atom or bond. That gave no whole path that could be used.", "zero_point_terms": "They are harmonic, from the vibrations of 9 atoms at and around the reacting bonds, with all the others held.", "warnings": "The optimiser's points go through the program's interface for dynamics, which can warn of a trajectory's energy whenever the search jumps to an unrelated structure. A real change of electronic state at a given structure shows against its single point, and is then listed as a doubt."}, "known_errors": ["For five abstractions of H from silanes and germane by H or Br atoms in the gas, whose measured activation energies are 0.03 to 0.22 eV, r²SCAN+rVV10 and HSE06-D3(BJ) gave no barrier, and CCSD(T) on r²SCAN+rVV10's paths was 67% too low, so all missed our mark. The highest step of one atom's removal didn't predict the measured activation energies of eight whole etches of Si and SiO₂, and missed our mark. Three of those, all by halogens or their atoms, had a stage for which no path to a stable product was found, and the other five were off by 0.8 eV on average (about 80%).", "In a random 44 steps with a whole barrier, a harder search from another seed moved that by a mean 0.04 eV (3%), and lowered no highest saddle by over 0.05 eV, but in two it found only a barrier 0.3 or 0.5 eV (5 or 48%) higher. Of eight with a partial or stray path, it lowered one by 1.05 eV (75% of those barriers' mean). Of 11 with no barrier, it gave a saddle in one. ", "Energies are electronic ones, extrapolated to no smearing, with no zero-point, thermal or entropy terms and no spin–orbit coupling. They hold for this slab and coverage, and the slab's size wasn't varied for this case."], "doubts": ["Semilocal DFT spreads an unpaired electron too widely, which usually lowers a radical's barriers, and can remove them.", "The alloy is one random arrangement, with each layer half Ge and every dimer Si–Ge, whereas Ge gathers at a real face.", "Some of these results are doubtful; see the notes after them."], "reacting_bonds": {"mechanism_searched": "The radical binds to the reacting Si atom, and the bond parts. An attack on the bond's other atom is another step.", "site_and_mechanism": "directly", "bonds_to_form": ["Si49–F81"], "bonds_to_break": ["Si49–Si42"]}, "outcome": "One saddle was found on the path. The etchant first binds elsewhere (Ge52–F81), so the path starts from there. One line along which DFT led the etchant ended with the step's bonds made and parted, but only after the etchant had bound to another atom and been led on from there.", "values": [{"quantity": "barrier, from where the etchant first binds", "definition": "The energy of the saddle less that of the path's start.", "eV": {"r²SCAN+rVV10": 0.28, "HSE06-D3(BJ)": 0.36, "rev-vdW-DF2": 0.25, "RPBE": 0.29}, "agreement": "The slab's 3 methods with dispersion span 0.11 eV, or 39% of r²SCAN+rVV10's value.", "zero_point_term_to_add_eV": {"r²SCAN+rVV10": -0.02}}, {"quantity": "saddle's energy from the gas", "definition": "The energy of the saddle less that of the reactants apart. It's negative where the saddle lies below the gas's level.", "eV": {"r²SCAN+rVV10": -2.84, "HSE06-D3(BJ)": -2.31, "rev-vdW-DF2": -3.19, "RPBE": -2.67}, "agreement": "The slab's 3 methods with dispersion agree on the sign, and span 0.88 eV, or 31% of r²SCAN+rVV10's value. RPBE, without dispersion, has the same sign as r²SCAN+rVV10.", "zero_point_term_to_add_eV": {"r²SCAN+rVV10": 0.03}}, {"quantity": "reverse barrier, for a part of the step", "definition": "The energy of the saddle less that of the path's end.", "eV": {"r²SCAN+rVV10": 0.89, "HSE06-D3(BJ)": 1.13, "rev-vdW-DF2": 0.79, "RPBE": 0.81}, "agreement": "The slab's 3 methods with dispersion span 0.34 eV, or 38% of r²SCAN+rVV10's value.", "zero_point_term_to_add_eV": {"r²SCAN+rVV10": -0.02}}, {"quantity": "reaction energy", "definition": "The energy of the path's end less that of the reactants apart. It's negative where the step releases energy. The product is the minimum in which this path ends, and may not be the lowest.", "eV": {"r²SCAN+rVV10": -3.73, "HSE06-D3(BJ)": -3.44, "rev-vdW-DF2": -3.99, "RPBE": -3.48}, "agreement": "The slab's 3 methods with dispersion agree on the sign, and span 0.55 eV, or 15% of r²SCAN+rVV10's value. RPBE, without dispersion, has the same sign as r²SCAN+rVV10.", "zero_point_term_to_add_eV": {"r²SCAN+rVV10": 0.05}}, {"quantity": "reaction energy to the lowest product found", "definition": "The same equation's energy, to the lowest product of a separate search over sites and conformers, which a learned potential proposed and DFT relaxed. No path to that product was calculated. This case's series take this value. Its route or site: directly. In it Si42 is bonded to Si37, Si34 and Ge50; Si49 is bonded to F81, F73, Ge41 and Ge52; F81 is bonded to Si49. r²SCAN+rVV10 chose that product, and in rev-vdW-DF2 and RPBE the record's other one is lower.", "eV": {"r²SCAN+rVV10": -3.79, "HSE06-D3(BJ)": -3.53, "rev-vdW-DF2": -3.9, "RPBE": -3.42}, "agreement": "The slab's 3 methods with dispersion agree on the sign, and span 0.37 eV, or 10% of r²SCAN+rVV10's value. RPBE, without dispersion, has the same sign as r²SCAN+rVV10."}], "states": {"about": "All of these are r²SCAN+rVV10's, unless a key names another method. An atom's number is its place in the cell, and a bonded neighbour is any atom within about 1.3 times the sum of the covalent radii, which at a saddle can be a mere contact. Energies count from the surface before the step, with any arriving gas far away. An imaginary wavenumber is from DFT's curvature along a direction that the optimiser's model gave, so its size is a lower limit. Bader's charges are left out where their basins were doubtful, and on a slab with covalent bonds between like atoms, where their signs can mislead. Löwdin's are on another scale, and are too positive by the electrons that their orbitals miss, as their mean shows. Atoms' moments are Hirshfeld's. A slab's gap and edges are those of the whole thin slab at its k-points, surface states and underside included, so they aren't the material's own. Those points omit Γ, so they can overstate even the slab's gap, and serve only to compare states. The dipole is the whole cell's, and is positive where its positive end is on top.", "in_order": [{"state": "the surface before the step", "is": "a minimum", "lengths_Å": {"Si49–Si42": 2.36}, "bonded_neighbours_Å": {"Si42": "Si49 2.36, Si37 2.37, Si34 2.37, Ge50 2.41", "Si49": "F73 1.59, Si42 2.36, Ge41 2.39, Ge52 2.47"}, "loewdin_charges_e": {"Si42": -0.03, "Si49": 0.76, "mean of all atoms": 0.04}, "gap_eV": {"r²SCAN+rVV10": 1.4, "HSE06-D3(BJ)": 1.82}, "band_edges_from_the_vacuum_eV": {"r²SCAN+rVV10": {"highest_filled": -7.02, "lowest_empty": -5.61}, "HSE06-D3(BJ)": {"highest_filled": -7.36, "lowest_empty": -5.54}}, "dipole_e_Å": -1.38}, {"state": "the arriving gas", "is": "an atom of F", "bonded_neighbours_Å": {"F81": "none"}, "loewdin_charges_e": {"F81": 0.0, "mean of all atoms": 0.0}, "moments_muB": {"molecule": 1.0, "F81": 1.0}}, {"state": "the path's start", "is": "a minimum", "energy_eV": -3.12, "lengths_Å": {"Si49–F81": 3.01, "Si49–Si42": 2.34}, "bonded_neighbours_Å": {"Si42": "Si49 2.34, Si37 2.36, Si34 2.37, Ge50 2.41", "Si49": "F73 1.59, Si42 2.34, Ge41 2.40, Ge52 2.45", "F81": "Ge52 1.80"}, "loewdin_charges_e": {"Si42": -0.03, "Si49": 0.75, "F81": -0.49, "mean of all atoms": 0.04}, "gap_eV": {"r²SCAN+rVV10": 0.0, "HSE06-D3(BJ)": 0.0}, "dipole_e_Å": -1.5, "other_bonds_since_the_reactants": "Ge52–F81 formed"}, {"state": "the saddle", "is": "a saddle", "energy_eV": -2.84, "lengths_Å": {"Si49–F81": 2.15, "Si49–Si42": 2.4}, "angles_deg": {"Si42–Si49–F81": 157}, "imaginary_wavenumber_per_cm": 192, "bonded_neighbours_Å": {"Si42": "Si37 2.37, Si34 2.37, Si49 2.40, Ge50 2.40", "Si49": "F73 1.59, F81 2.15, Ge41 2.39, Ge52 2.43, Si42 2.40", "F81": "Ge52 2.00, Si49 2.15"}, "loewdin_charges_e": {"Si42": -0.05, "Si49": 0.89, "F81": -0.49, "mean of all atoms": 0.04}, "gap_eV": {"r²SCAN+rVV10": 0.0, "HSE06-D3(BJ)": 0.0}, "dipole_e_Å": -1.54, "other_bonds_since_the_reactants": "Ge52–F81 formed"}, {"state": "the path's end", "is": "a minimum", "energy_eV": -3.73, "lengths_Å": {"Si49–F81": 1.61, "Si49–Si42": 3.09}, "bonded_neighbours_Å": {"Si42": "Si37 2.34, Si34 2.36, Ge50 2.41", "Si49": "F73 1.59, F81 1.61, Ge41 2.44, Ge52 2.45", "F81": "Si49 1.61"}, "loewdin_charges_e": {"Si42": 0.02, "Si49": 1.21, "F81": -0.46, "mean of all atoms": 0.04}, "moments_muB": {"cell": 1.0, "Si42": 0.4}, "gap_eV": {"r²SCAN+rVV10": 0.34, "HSE06-D3(BJ)": 0.64}, "dipole_e_Å": -1.41}]}, "structures": {"about": "Positions in Å of the reacting groups and the atoms that hold them, with the vacuum along +z. The minima and saddles are r²SCAN+rVV10's. The slab is periodic in its plane, so two bonded atoms may be printed a cell apart.", "the path's start": "Si34 5.54 8.32 12.60; Si37 8.29 5.51 12.40; Ge41 4.20 4.12 13.98; Si42 6.97 6.88 13.82; Si49 5.94 5.26 15.16; Ge50 8.81 7.77 15.09; Ge52 7.33 3.28 15.56; F73 5.45 5.85 16.55; F81 6.03 2.62 16.62", "the saddle": "Si34 5.55 8.31 12.63; Si37 8.26 5.55 12.42; Ge41 4.20 4.12 13.99; Si42 6.92 6.84 13.89; Si49 5.98 5.10 15.25; Ge50 8.78 7.78 15.09; Ge52 7.63 3.32 15.30; F73 5.59 5.80 16.62; F81 5.90 3.22 16.29", "the path's end": "Si34 5.55 8.29 12.63; Si37 8.26 5.55 12.38; Ge41 4.25 4.15 14.00; Si42 6.91 6.79 13.84; Si49 5.90 4.57 15.73; Ge50 8.75 7.73 15.08; Ge52 7.89 3.26 15.17; F73 5.94 5.90 16.59; F81 5.36 3.50 16.81"}, "notes_on_the_results": {"doubts": ["The program warned of the electronic state or energy of the lowest product (changed spin).", "The program warned of the lowest product in RPBE (changed spin).", "One of the potential's lowest adsorbed complexes reacted as DFT relaxed it, by this step or another, so there may be a way with no barrier.", "In the path's start and the saddle the total moment doesn't fit the number of electrons, since levels are partly filled over the k-points. That is no true spin state of one reacting site.", "The single point of the path's end has a force of 0.32 eV/Å, where the run that made its structure had 0.03.", "The program warned of the electronic state or energy of the path's end (changed spin)."]}, "run_times": ["r²SCAN+rVV10 relaxation, with the learned potential PET-MAD choosing the steps, 7 runs (80 to 81 atoms): 42 to 2,088 s each on 16 vCPUs (AMD EPYC, Intel Xeon).", "r²SCAN+rVV10 single point, with a search for lower electronic states, 10 runs (80 to 81 atoms): 64 to 728 s each on 16 vCPUs (AMD EPYC, AMD EPYC 9755, Intel Xeon, Intel Xeon 6975P-C).", "search for the step's paths with the learned potential PET-MAD and D3(BJ) (81 atoms): 4,341 s on 16 vCPUs (AMD EPYC).", "starts for a second search with the learned potential PET-MAD and D3(BJ) (81 atoms): 113 s on 8 vCPUs (AMD EPYC).", "searches for saddles and their ends with a learned potential, and not DFT (81 atoms): 79 s on one shared H100.", "r²SCAN+rVV10 relaxation of a molecule in the DFT code, with the learned potential PET-MAD choosing the steps (1 atoms): 19 s on 8 vCPUs (AMD EPYC).", "r²SCAN+rVV10 single point of a molecule in the DFT code, with a search for lower electronic states (1 atoms): 22 s on 8 vCPUs (AMD EPYC).", "r²SCAN+rVV10 search for saddles and their ends in the DFT code, with the learned potential PET-MAD choosing the steps (81 atoms): 4,080 s on 16 vCPUs (Intel Xeon).", "search for the lowest product with the learned potential PET-MAD and D3(BJ) (81 atoms): 210 s on 16 vCPUs (AMD EPYC).", "first guesses at the step's saddles with the learned potential PET-MAD and D3(BJ) (81 atoms): 75 s on 16 vCPUs (Intel Xeon).", "relaxations with a learned potential, and not DFT (81 atoms): 16 s on one shared H100.", "checks of the proposed structures with the learned potential PET-MAD and D3(BJ) (81 atoms): 20 s on 8 vCPUs (Intel Xeon).", "rev-vdW-DF2 single point, with a search for lower electronic states, 2 runs (80 to 81 atoms): 61 to 97 s each on 16 vCPUs (AMD EPYC).", "RPBE single point, with a search for lower electronic states, 2 runs (80 to 81 atoms): 67 to 180 s each on 16 vCPUs (AMD EPYC, Intel Xeon).", "HSE06-D3(BJ) single point, with a search for lower electronic states (81 atoms): 23 s on one H100.", "rev-vdW-DF2 single point of a molecule in the DFT code, with a search for lower electronic states (1 atoms): 17 s on 8 vCPUs (AMD EPYC).", "RPBE single point of a molecule in the DFT code, with a search for lower electronic states (1 atoms): 8 s on 8 vCPUs (AMD EPYC).", "HSE06-D3(BJ) single point of a molecule in the DFT code, with a search for lower electronic states (1 atoms): 10 s on 8 vCPUs (AMD EPYC).", "HSE06-D3(BJ) single point, with a search for lower electronic states (80 atoms): 24 s on one H200.", "rev-vdW-DF2 single points on 3 structures in the DFT code, with a search for lower electronic states (81 atoms): 641 s on 16 vCPUs (Intel Xeon).", "RPBE single points on 3 structures in the DFT code, with a search for lower electronic states (81 atoms): 655 s on 16 vCPUs (AMD EPYC).", "HSE06-D3(BJ) single points on 3 structures in the DFT code, with a search for lower electronic states (81 atoms): 75 s on one H100.", "r²SCAN+rVV10 force constants by finite differences in the DFT code, 4 runs (80 to 81 atoms): 1,248 to 2,013 s each on 16 vCPUs (AMD EPYC, Intel Xeon).", "r²SCAN+rVV10 force constants by finite differences in the DFT code (1 atoms): 24 s on 8 vCPUs (AMD EPYC).", "search for open lines to the bond with the learned potential PET-MAD and D3(BJ) (81 atoms): 319 s on 16 vCPUs (Intel Xeon).", "r²SCAN+rVV10 search for a direct attack in the DFT code, with the learned potential PET-MAD choosing the steps, 5 runs (81 atoms): 2,163 to 9,863 s each on 16 vCPUs (AMD EPYC, Intel Xeon).", "search for an intact product with the learned potential PET-MAD and D3(BJ) (81 atoms): 382 s on 16 vCPUs (AMD EPYC)."]}